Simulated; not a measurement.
{"formula": "Li2TeO4", "space_group": "P4_122", "property": "Seebeck coefficient against doping and temperature", "of": {"carriers": "electrons"}, "method": {"name": "Boltzmann equation at a constant relaxation time, on r²SCAN's bands with spin–orbit coupling", "program": "The DFT code and BoltzTraP2 26.3.1", "known_error": "In our only tests with gaps over 1 eV in r²SCAN, on three oxides and TiCoSb, whose gaps reach 2.2 eV, it fell short of all 14 measured coefficients, typically by a third. Our checks add no k-points between the lines that a note describes, so a value can occasionally be off by several times what they show, above all where many bands cross near an edge, as in a supercell."}, "notes": ["Each mass is that of one parabolic band with as many electrons and the same conductivity or Seebeck coefficient.", "The values without an axis are for grains of all orientations side by side.", "While one sign of carrier conducts, the coefficient depends on how the relaxation time changes with energy, and not on its length. The second set of values has scattering in proportion to the density of states, which in doped crystals missed measurements by more, nearly always falling short, and sometimes had the wrong sign.", "The highest power factor is sought among the dopings of 10¹⁷ to 10²¹ per cm³ that give the coefficient the carriers' own sign, and leave the Fermi level within 0.5 eV of the gap.", "Doping only moves the Fermi level in the static crystal's bands, which is crude at 10²¹ per cm³. Phonon drag and polarons are left out, and whether the crystal can be so doped or so heated isn't calculated.", "The remaining notes are on the crystal's structure and ground state.", "The gap in r²SCAN is typically 20 to 30% too narrow, by our tests."], "values": {"net_doping_per_cm3": [1e+18, 1e+19, 1e+20, 1e+21], "seebeck_coefficient_microvolt_per_K": {"300 K": [-432, -240, -85, -22], "600 K": [-524, -328, -149, -42], "900 K": [-580, -382, -195, -60]}, "seebeck_coefficient_with_scattering_by_density_of_states_microvolt_per_K": {"300 K": [-385, -194, -52, -1], "600 K": [-471, -276, -101, -1], "900 K": [-522, -325, -139, -6]}, "seebeck_coefficient_by_axis_microvolt_per_K": {"a": {"300 K": [-432, -239, -85, -20], "600 K": [-524, -328, -148, -37], "900 K": [-578, -381, -193, -53]}, "c": {"300 K": [-432, -240, -85, -26], "600 K": [-525, -329, -150, -49], "900 K": [-582, -385, -198, -72]}}, "conductivity_over_relaxation_time_1e18_per_ohm_m_s": {"300 K": [0.043, 0.43, 4.0, 27], "600 K": [0.04, 0.4, 3.8, 26], "900 K": [0.037, 0.37, 3.6, 25]}, "conductivity_over_relaxation_time_by_axis_1e18_per_ohm_m_s": {"a": {"300 K": [0.043, 0.43, 4.0, 26], "600 K": [0.04, 0.4, 3.8, 25], "900 K": [0.037, 0.37, 3.5, 24]}, "c": {"300 K": [0.043, 0.43, 4.0, 28], "600 K": [0.04, 0.4, 3.8, 28], "900 K": [0.038, 0.37, 3.6, 27]}}, "fermi_level_above_the_conduction_band_bottom_eV": {"300 K": [-0.06, 0.0, 0.11, 0.46], "600 K": [-0.19, -0.06, 0.09, 0.45], "900 K": [-0.33, -0.15, 0.06, 0.43]}, "conductivity_mass_in_electron_masses": {"300 K": [0.65, 0.66, 0.7, 1.1], "600 K": [0.7, 0.7, 0.74, 1.1], "900 K": [0.75, 0.76, 0.79, 1.1]}, "seebeck_mass_in_electron_masses": {"300 K": [0.62, 0.62, 0.64, 0.72], "600 K": [0.64, 0.64, 0.65, 0.7], "900 K": [0.65, 0.65, 0.66, 0.68]}, "highest_power_factor_over_relaxation_time_1e10_W_per_m_K2_s": {"300 K": 3.2, "600 K": 8.4, "900 K": 14}, "doping_at_that_power_factor_per_cm3": {"300 K": 4e+19, "600 K": 1e+20, "900 K": 2e+20}, "seebeck_coefficient_at_that_power_factor_microvolt_per_K": {"300 K": -130, "600 K": -139, "900 K": -146}, "gap_of_these_bands_eV": 3.27}, "structure": {"cell": {"a": 6.036, "c": 8.305}, "sites": [["Li", "4a", 0, 0.2076, 0], ["Li", "4c", 0.2455, 0.2455, 0.375], ["Te", "4b", 0.5, 0.2299, 0], ["O", "8d", 0.0309, 0.2683, 0.7446], ["O", "8d", 0.2751, 0.4808, 0.9841]], "relaxed_in": "r²SCAN", "starting_structure": "a calculated one from the Materials Project"}, "ground_state": {"method": "r²SCAN", "program": "dft", "energy_above_hull_meV_per_atom": 0, "magnetic_order": "none"}, "notes_on_the_results": {"notes": ["The bands have a gap of 3.27 eV, against a gap of 3.26 eV without spin–orbit coupling.", "Within 0.3 eV of their bottom, the conduction bands have minima at Γ (one valley).", "The sums count the calculated bands' states within 1.2 eV of the band edges, with BoltzTraP2's limit on the Fermi function's argument (fd._FD_XMAX) set to 60. For the second set, our script finds the mean squared velocity at each energy in bins of 0.005 meV, on up to eight randomly shifted k-meshes.", "BoltzTraP2 interpolated the bands from 146 k-points that symmetry leaves distinct, and misses further points near the edges by about 1 meV. The crystal's lattice planes lie up to 8.3 Å apart, so each k-point near a band edge was put on a line of 12 across the zone, at right angles to those planes. As a check, the sums were repeated with lines of half as many, and with a Fourier series that is smoother from one line to the next, each time with other random shifts. That changes the given tables of Seebeck coefficients and conductivities by 5% or less, with a coefficient's size taken as at least 86 μV/K and at most 500."]}, "run_times": {"this_property": ["r²SCAN+SOC single point with band energies, 3 runs (28 atoms, 36 k-points): from 12 s (bands at 3 k-points) to 40 s (bands at 40 k-points) on 16 vCPUs, summing to 71 s.", "r²SCAN+SOC single point with band energies (28 atoms, 36 k-points, bands at 109 k-points): 2.8 min on 16 vCPUs (Intel Xeon).", "BoltzTraP2, band interpolation and Boltzmann transport, 3 runs (28 atoms, 38 bands): from 37 s to 40 s (both of those: 146 irreducible k-points) on 4 vCPUs (AMD EPYC), summing to 1.9 min.", "BoltzTraP2, band interpolation and search for valleys (28 atoms, 38 bands, 43 irreducible k-points): 2 s on 4 vCPUs (Intel Xeon).", "Together these used 71 vCPU-minutes."]}}